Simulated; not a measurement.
{"formula": "Ti6Ni5Ir", "space_group": "C2/m", "property": "electric field gradients and quadrupole couplings", "method": {"name": "r²SCAN", "program": "our DFT code", "known_error": "These runs use our DFT code's usual PAW data, as the ground state did."}, "notes": ["The gradients are for atoms at rest. Vzz is the tensor's principal value of largest size. A coupling is the size of eQVzz/h, for the isotope's tabulated quadrupole moment Q (Stone, IAEA, INDC(NDS)-0833, 2021). A site's number counts its element's sites in the structure's order.", "Spin–orbit coupling is left out, which can move the gradients at and beside Ir. In our tests it moved some heavy elements' by next to nothing, and Bi's in Bi₂Se₃ by over half.", "The remaining notes are on the crystal's structure and ground state.", "r²SCAN can give a metal moments that are too large, or that the real one lacks, and can choose the wrong order."], "caution": "Some of these results are doubtful; see the notes after them.", "structure": {"cell": {"a": 13.639, "b": 5.972, "c": 4.33, "beta": 111.8}, "sites": [["Ti", "4g", 0, 0.2442, 0], ["Ti", "8j", 0.1746, 0.2486, 0.705], ["Ni", "2c", 0, 0, 0.5], ["Ni", "4i", 0.1574, 0, 0.224], ["Ni", "4i", 0.3429, 0, 0.79], ["Ir", "2d", 0, 0.5, 0.5]], "relaxed_in": "r²SCAN", "starting_structure": "a calculated one from the Alexandria database"}, "values": {"sites": {"Ti1": {"Vzz_1e21_V_per_m2": 1.21, "asymmetry": 0.4, "isotope": "49Ti", "quadrupole_coupling_size_MHz": 7.24, "highest_NQR_line_MHz": 1.53}, "Ti2": {"Vzz_1e21_V_per_m2": -1.43, "asymmetry": 0.86, "isotope": "49Ti", "quadrupole_coupling_size_MHz": 8.53, "highest_NQR_line_MHz": 1.68}, "Ni1": {"Vzz_1e21_V_per_m2": -1.65, "asymmetry": 0.42, "isotope": "61Ni", "quadrupole_coupling_size_MHz": 6.46, "highest_NQR_line_MHz": 3.32}, "Ni2": {"Vzz_1e21_V_per_m2": -2.22, "asymmetry": 0.42, "isotope": "61Ni", "quadrupole_coupling_size_MHz": 8.68, "highest_NQR_line_MHz": 4.47}, "Ni3": {"Vzz_1e21_V_per_m2": -1.57, "asymmetry": 0.28, "isotope": "61Ni", "quadrupole_coupling_size_MHz": 6.16, "highest_NQR_line_MHz": 3.12}, "Ir": {"Vzz_1e21_V_per_m2": -12.2, "asymmetry": 0.19, "Vzz_axis": "towards a neighbouring Ni", "isotope": "191Ir", "quadrupole_coupling_size_MHz": 241, "highest_NQR_line_MHz": 121}}}, "ground_state": {"method": "r²SCAN", "program": "our DFT code", "energy_above_hull_meV_per_atom": 34, "magnetic_order": "antiferromagnetic", "kind_of_order_is_decided_in_this_method": false}, "notes_on_the_results": {"notes": ["By Löwdin's projections in our DFT code, Ir's d orbitals hold 8.01 electrons, and dxy + dx²−y² − (dxz + dyz)/2 − dz² is +0.01, with z along the axis of Vzz. These counts move charge from anions to cations, so they compare only between sites with like neighbours, and to about 0.03 electron. A positive imbalance makes Vzz more positive, but uneven p orbitals, which aren't counted, often outweigh it.", "The gradient at Ir is less sure than the known error says.", "The gradient at Ni1, Ni2 and Ni3 is less sure than the known error says. In our repeats of gradients over 0.3 × 10²¹ V/m² that passed our other checks, our DFT code's and VASP's sizes differed by over a quarter at 17 of 48 sites of Ni, against 4% of the sites of most other elements.", "At Ti1, Ti2, Ni1, Ni2 and Ni3, a coarser mesh of k-points may change the gradient by up to a quarter, or by 0.04 × 10²¹ V/m² where it is small.", "The gradients are those of the magnetic state, whose order, uneven filling of the orbitals or slight distortion can give a site a gradient or an asymmetry that the structure's symmetry forbids. Where it makes a site's atoms differ, the largest is given. Vzz runs from −1.43 to +1.30 at Ti2, from −2.22 to −1.98 at Ni2 and from −1.57 to −1.47 at Ni3. An NQR line leaves out the hyperfine field of that order, which would split it.", "Where the asymmetry is near 1, Vzz's sign and axis say little.", "The remaining notes are on the crystal's structure and ground state.", "The magnetic order is undecided, since the lowest states are too close to rank with confidence.", "In its magnetic order, a distortion shifts atoms by up to 0.06 Å, which is averaged out in the structure that is given."]}, "run_times": {"this_property": ["Our DFT code, r²SCAN single point with electric field gradients (24 atoms, 9×9×9 k-mesh, spin-polarised): 11 min on 60 vCPUs (Intel Xeon).", "Our DFT code, r²SCAN single point with electric field gradients on a coarser k-mesh as a check (24 atoms, 336 k-points, spin-polarised): 7.0 min on 16 vCPUs (Intel Xeon).", "Our DFT code, r²SCAN single point (24 atoms, 288 k-points, spin-polarised): 11 min on 16 vCPUs (Intel Xeon).", "Together these used 16 vCPU-hours."]}}